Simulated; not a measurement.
{"formula": "La2SnF8", "space_group": "C2/m", "property": "Mössbauer parameters", "of": {"nucleus": "119Sn"}, "method": {"name": "r²SCAN", "program": "dft", "known_error": "In our tests its isomer shifts missed 27 measured ones by 0.12 mm/s on average, and its splittings were typically a quarter off, and too large for tin(II)."}, "notes": ["The parameters are for atoms at rest. Velocities are for the γ ray of 23.87 keV. The splitting has the sign of eQVzz, for the excited level's tabulated quadrupole moment Q of −132 mb (Stone, IAEA, INDC(NDS)-0833, 2021).", "The isomer shift is against CaSnO₃ or SnO₂, from the density at the nucleus by a straight line that is fitted to the measured shifts of 27 sites. How well it ranks similar crystals hasn't been tested.", "Spin–orbit coupling is left out, which can move the gradients at and beside Sn. In our tests it moved some heavy elements' by next to nothing, and Bi's in Bi₂Se₃ by over half.", "The remaining notes are on the crystal's structure and ground state.", "The gap of a halide in r²SCAN is typically 25 to 35% too narrow, by our tests."], "values": {"sites": {"Sn": {"isomer_shift_mm_per_s": 4.72, "quadrupole_splitting_mm_per_s": -0.51, "Vzz_1e21_V_per_m2": 6.01, "asymmetry": 0.36, "Vzz_axis": "at 67° to its shortest bond (to F)"}}}, "structure": {"cell": {"a": 14.515, "b": 4.006, "c": 5.841, "beta": 112.19}, "sites": [["La", "4i", 0.3286, 0, 0.3261], ["Sn", "2a", 0, 0, 0], ["F", "4i", 0.0973, 0, 0.4479], ["F", "4i", 0.1754, 0, 0.9542], ["F", "4i", 0.2896, 0, 0.6859], ["F", "4i", 0.4731, 0, 0.2219]], "relaxed_in": "r²SCAN", "starting_structure": "a calculated one from the Alexandria database"}, "ground_state": {"method": "r²SCAN", "program": "dft", "energy_above_hull_meV_per_atom": 64, "magnetic_order": "none"}, "notes_on_the_results": {"notes": ["By Löwdin's projections, Sn's valence shell holds 1.91 s and 0.87 p electrons, of which the p orbital along the axis of Vzz holds 0.26 electrons, and the two across it 0.31 each on average. These counts move charge from anions to cations, so they compare only between sites with like neighbours, and to about 0.03 electron. In our tests an imbalance of under 0.2 electron followed the gradient poorly. In a few test crystals an s electron was worth about +3.6 mm/s of shift, and a p electron −0.4."]}, "run_times": {"this_property": ["r²SCAN single point with electric field gradients (11 atoms, 243 k-points): 12 s on 4 vCPUs (AMD EPYC).", "r²SCAN single point (11 atoms, 243 k-points): 21 s on 4 vCPUs (AMD EPYC).", "Together these used 2.2 vCPU-minutes."]}}